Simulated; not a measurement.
{"formula": "TiAuZn", "space_group": "P6_3/mmc", "property": "Mössbauer parameters", "of": {"nucleus": "197Au"}, "method": {"name": "r²SCAN", "program": "dft", "known_error": "Those of linear gold(I) were 11 to 38% too small, and those of square-planar gold(III) up to 1.9 mm/s off, most of all where the measured one is near zero. These runs use the DFT code's usual PAW data, as the ground state did."}, "notes": ["The hyperfine field rests on the calculated magnetic order, leaves out its orbital and dipolar parts, which can be as large, and isn't given as a value. It has hardly been tested at this nucleus, and may be several times off.", "Spin–orbit coupling is left out, which can move the gradients at and beside Au. In our tests it moved some heavy elements' by next to nothing, and Bi's in Bi₂Se₃ by over half.", "The gradients are those of the magnetic state, whose order, uneven filling of the orbitals or slight distortion can give a site a gradient or an asymmetry that the structure's symmetry forbids.", "A range runs over a site's atoms, which the magnetic state makes differ.", "The line was fitted to shifts from −1.47 to +2.45 mm/s, so one outside that range may be further off."], "caution": "The crystal's structure or ground state is in some doubt; see the notes after the results.", "structure": {"cell": {"a": 4.431, "c": 5.586}, "sites": [["Ti", "2a", 0, 0, 0], ["Au", "2c", "1/3", "2/3", 0.25], ["Zn", "2d", "1/3", "2/3", 0.75]], "relaxed_in": "r²SCAN", "starting_structure": "a guess, made by putting other elements into another crystal's structure, and relaxing or resizing it with learned potentials"}, "values": {"sites": {"Au": {"isomer_shift_mm_per_s": null, "quadrupole_splitting_mm_per_s": 2.95, "Vzz_1e21_V_per_m2": 27.8, "asymmetry": {"from": 0.01, "to": 0.04}, "Vzz_axis": "along c (towards a neighbouring Zn)", "contact_hyperfine_field_T": null}}}, "ground_state": {"method": "r²SCAN", "program": "dft", "energy_above_hull_meV_per_atom": 0, "magnetic_order": "antiferromagnetic"}, "notes_on_the_results": {"notes": ["The parameters are for atoms at rest. Velocities are for the γ ray of 77.3 keV. The splitting has the sign of eQVzz, for the ground level's tabulated quadrupole moment Q of +547 mb (Stone, IAEA, INDC(NDS)-0833, 2021).", "At Au the isomer shift comes out as +4.57 to +4.74 mm/s.", "At Au the calculation gives a contact hyperfine field of size 0.0 to 6.3 T.", "By Löwdin's projections in the DFT code, Au's d orbitals hold 9.64 electrons, and dxy + dx²−y² − (dxz + dyz)/2 − dz² is −0.05, with z along the axis of Vzz. These counts move charge from anions to cations, so they compare only between sites with like neighbours, and to about 0.03 electron. A positive imbalance makes Vzz more positive, but uneven p orbitals, which aren't counted, often outweigh it.", "The isomer shift is against a source in Pt, from the density at the nucleus by a straight line that is fitted to the measured shifts of 12 sites. It misses those by nearly a fifth of their range, so the shift isn't given as a value.", "The remaining notes are on the crystal's structure and ground state.", "Only some starts reach its moments, and DFT often gives such a metal moments that the real one lacks, so this one's may not be real.", "In its magnetic order, a distortion shifts atoms by up to 0.03 Å, which is averaged out in the structure that is given."]}, "run_times": {"this_property": ["r²SCAN single point with electric field gradients (12 atoms, 1,080 k-points, spin-polarised): 2.0 min on 16 vCPUs (Intel Xeon).", "r²SCAN single point with electric field gradients on a coarser k-mesh as a check (12 atoms, 540 k-points, spin-polarised): 6.4 min on 4 vCPUs (Intel Xeon).", "r²SCAN single point (12 atoms, 864 k-points, spin-polarised): 74 s on 16 vCPUs (AMD EPYC).", "Together these used 77 vCPU-minutes."]}}